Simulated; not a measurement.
{"formula": "C9H6O8Pb2", "space_group": "P-1", "property": "orbital make-up of the electronic states", "method": {"name": "r²SCAN+rVV10, with Löwdin's projections of the states", "program": "our DFT code", "known_error": "In our tests on 61 crystals, our DFT code and VASP agreed within 0.05 eV on a centre and 1 point on a share nine times in ten, but another choice of orbitals often changes a share by 10 to 60% of itself, and typically moves a centre by 0.1 eV, or by 0.3 for an early metal's d and 0.7 for a metal's p."}, "notes": ["Our DFT code projects the states on free atoms' orbitals, made orthogonal by Löwdin's method, and our own script averages over energy, so counts and shares are approximate.", "A shell's centre is the mean energy of the middle 80% of its filled states, over all its element's atoms, and its marks are the means around their 10% and 90% points. Its count includes its share of the bonds, so a formally empty shell has one too.", "What a shell has below the lowest energy that is counted, as in the 2s bands of N, O and F, is left out, so its count can be short.", "Energies are from the valence-band top, and states are counted down to −12 eV, or −17 for Pb 6s. A shell may have gaps between its marks, so its centre is a mean and needn't be a level. Weight in a distant band can pull a mark far out, and the centre too.", "The shares of the highest filled and the lowest empty state are means over any states that are degenerate with them. Those within 0.3 eV can differ, since a flatter band nearby can outweigh that state.", "The rest of the states lies in shells that aren't named, such as most elements' outer s, or in no orbital, as between the atoms.", "These states are calculated without spin–orbit coupling, which would split Pb 6p.", "The remaining notes are on the crystal's structure and ground state.", "The gap in r²SCAN+rVV10 is typically 20 to 30% too narrow, by our tests."], "structure": {"cell": {"a": 7.555, "b": 7.591, "c": 10.618, "alpha": 67.4, "beta": 71.32, "gamma": 86.67}, "sites": [["Pb", "2i", 0.2193, 0.4741, 0.0587], ["Pb", "2i", 0.2623, 0.3565, 0.7261], ["H", "2i", -0.0053, 0.7852, 0.9868], ["H", "2i", 0.0342, 0.9742, 0.7825], ["H", "2i", 0.0785, 0.9089, 0.1292], ["H", "2i", 0.143, 0.6572, 0.4034], ["H", "2i", 0.2314, 0.0736, 0.5635], ["H", "2i", 0.4217, 0.8907, 0.8545], ["C", "2i", 0.037, 0.7369, 0.6423], ["C", "2i", 0.1762, 0.8503, 0.5003], ["C", "2i", 0.2184, 0.7846, 0.389], ["C", "2i", 0.2681, 0.0178, 0.4794], ["C", "2i", 0.3608, 0.8808, 0.2605], ["C", "2i", 0.4121, 0.1131, 0.3518], ["C", "2i", 0.4048, 0.8081, 0.1418], ["C", "2i", 0.4629, 0.0402, 0.2439], ["C", "2i", 0.4897, 0.7081, 0.6669], ["O", "2i", -0.0079, 0.5644, 0.6702], ["O", "2i", 0.0298, 0.1879, 0.2667], ["O", "2i", 0.0442, 0.0366, 0.8461], ["O", "2i", 0.0453, 0.3499, 0.952], ["O", "2i", 0.2742, 0.7919, 0.0967], ["O", "2i", 0.3374, 0.6423, 0.7724], ["O", "2i", 0.4296, 0.2355, 0.9053], ["O", "2i", 0.4425, 0.3703, 0.4207]], "relaxed_in": "r²SCAN+rVV10", "starting_structure": "a measured one from the Crystallography Open Database"}, "values": {"filled_shells": {"Pb 6s": {"electrons_per_atom": 1.9, "centre_eV": -5.1, "lower_mark_eV": -7.9, "upper_mark_eV": -0.3}, "Pb 6p": {"electrons_per_atom": 0.9, "centre_eV": -3.0, "lower_mark_eV": -6.9, "upper_mark_eV": -0.7}, "H 1s": {"electrons_per_atom": 0.5, "centre_eV": -5.93, "lower_mark_eV": -9.5, "upper_mark_eV": -3.4}, "C 2p": {"electrons_per_atom": 2.5, "centre_eV": -4.97, "lower_mark_eV": -9.8, "upper_mark_eV": -1.0}, "O 2p": {"electrons_per_atom": 4.8, "centre_eV": -3.19, "lower_mark_eV": -7.1, "upper_mark_eV": -0.7}}, "shares_within_0.3_eV_of_the_valence_band_top_percent": {"O 2p": 67, "Pb 6s": 15, "C 2p": 11, "Pb 6p": 4, "the rest": 2}, "shares_within_0.3_eV_of_the_conduction_band_bottom_percent": {"C 2p": 75, "O 2p": 16, "Pb 6p": 5, "the rest": 4}, "shares_of_the_highest_filled_state_percent": {"O 2p": 66, "Pb 6s": 17, "C 2p": 10, "Pb 6p": 4, "the rest": 2}, "shares_of_the_lowest_empty_state_percent": {"C 2p": 72, "O 2p": 16, "Pb 6p": 7, "the rest": 5}}, "ground_state": {"method": "r²SCAN+rVV10", "program": "our DFT code", "energy_above_hull_meV_per_atom": 121, "magnetic_order": "none"}, "run_times": {"this_property": ["Our DFT code, r²SCAN+rVV10 single point with density of states (50 atoms, 48 k-points, 384-point k-mesh for the density of states): 2.3 min on 16 vCPUs (AMD EPYC)."]}}